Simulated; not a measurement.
{"formula": "Ta14NbW", "space_group": "Cmmm", "property": "optical response and colour of a metal", "method": {"name": "r²SCAN", "program": "dft", "known_error": "In our tests on 21 metals, its reflectance near 633 nm missed the measured one by 4 percentage points in the median, but by 19 to 28 in copper, TiN and AuAl₂, and in an earlier test by 38 in VN."}, "notes": ["The spectrum is that of independent particles, without local fields or spin–orbit coupling. The free electrons' damping isn't calculated, but taken as 0.1 eV. The transitions between bands are smeared by 0.1 eV, and their lifetimes, which would smooth peaks and dips, are left out.", "A reflectance is a flat surface's at normal incidence, and the colour is that of its mirror reflection in daylight. They and ε are means over polarisations. The film is free-standing and has that mean ε, and the sunlight is AM1.5G. The sphere is far smaller than the wavelength, and a value for a range is a mean over photon energy. The dip is the lowest clear local minimum from 390 to 750 nm, and its place is only rough.", "The lowest plasmon is taken as the first energy at which ε₁ rises through zero with an ε₂ under 2, or under 5 if that zero is sharp. The strongest peak of energy loss can lie far higher. Over 8 eV ε₁ often grazes zero, so the plasmon can be many eV wide, and another zero could have counted. Its energy hasn't been tested against measurement."], "values": {"unscreened_plasma_energy_of_free_electrons_eV": 6.88, "least_unscreened_plasma_energy_over_polarisations_eV": 5.87, "polarisation_of_plasmon_and_onset": "along a", "lowest_plasmon_eV": 22.24, "interband_onset_eV": null, "reflectance_percent": {"450 nm": 44, "550 nm": 39, "633 nm": 49, "650 nm": 54}, "permittivity_at_633_nm": {"ε1": -3.2, "ε2": 8.3}, "dip_in_reflectance": {"wavelength_nm": 560, "reflectance_percent": 39}, "interband_ε2": {"0.5 eV": 77, "0.75 eV": 21, "1 eV": 11, "1.25 eV": 8.5, "1.5 eV": 7.7, "2 eV": 7.9, "3 eV": 16, "5 eV": 15}, "plasmonic_quality_−ε1/ε2_at_633_nm": 0.38, "colour_CIELAB": {"L*": 70, "a*": 7, "b*": -3, "C*": 7}, "sunlight_absorbed_by_an_opaque_piece_percent": 32, "daylight_through_a_10_nm_film_percent": 40, "width_of_hyperbolic_range_eV": 0.0, "absorption_of_a_small_sphere_in_water_um2_per_um3": {"400 to 700 nm": 18, "700 to 1350 nm": 4.1}, "mean_interband_ε2_from_800_to_2500_nm": 18}, "structure": {"cell": {"a": 6.592, "b": 9.33, "c": 9.306}, "sites": [["Ta", "2a", 0, 0, 0], ["Ta", "2b", 0.5, 0, 0], ["Ta", "4e", 0.25, 0.25, 0], ["Ta", "4f", 0.25, 0.25, 0.5], ["Ta", "8n", 0, 0.2504, 0.2473], ["Ta", "8o", 0.2473, 0, 0.2566], ["Nb", "2c", 0.5, 0, 0.5], ["W", "2d", 0, 0, 0.5]], "relaxed_in": "r²SCAN", "starting_structure": "a calculated one from the Alexandria database"}, "ground_state": {"method": "r²SCAN", "program": "dft", "energy_above_hull_meV_per_atom": 11, "magnetic_order": "none"}, "notes_on_the_results": {"notes": ["The free electrons' plasma energy is 6.88 eV (8.0 along a, 6.5 along b and 5.9 along c). The plasmon is given for light polarised along a, where the crystal conducts best. That polarisation's ε₁ first rises through zero at 2.10 eV, but with an ε₂ of 9.6 that is too damped to count as a plasmon. The lowest zero that is sharp, or has little loss, is the plasmon at 22.24 eV.", "Up to 8 eV, the mean ε₂ of the transitions between bands has local peaks of 16 at 3.4 eV and 22 at 5.6 eV. For light polarised along a, the ε₂ of the transitions between bands is already over 1 at 0.3 eV, the lowest energy that is looked at, so no onset is given. A clear window, in which it stays under 1 just above the plasmon, is looked for only where the plasmon lies under 5 eV.", "Between 0.5 and 5 eV, a small sphere of it in water absorbs with its most prominent peak at 1.95 eV, where its cross-section for each volume is 25 μm² per μm³ and ε is −3.3 + 8.0i for the polarisation that absorbs most. The sphere's plasmon needs ε₁ near −3.5 and a small ε₂.", "From 5.51 eV to 5.57 eV, ε₁ is negative for one polarisation and positive for another. But to count as hyperbolic it has to be larger in size than ε₂ in both, and no such range is 0.05 eV wide. Within that stretch it comes nearest at 5.54 eV, where ε is 0.79 + 20i along a, −0.92 + 22i along b and −0.61 + 22i along c."]}, "run_times": {"this_property": ["r²SCAN single point with independent-particle optics (16 atoms, 240 k-points, 120-point k-mesh for the optics, 274 bands, k·p interpolation between the k-points): 76 s on 16 vCPUs (AMD EPYC)."]}}